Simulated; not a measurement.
{"formula": "C3H4BrN3O3Pb", "space_group": "Pna2_1", "property": "electric field gradients and quadrupole couplings", "method": {"name": "r²SCAN+rVV10", "program": "dft", "known_error": "In our tests on 74 crystals, 83 quadrupole couplings of various elements lay typically 10% from the measured ones, and within 25% four times in five, though small ones can be far off."}, "notes": ["The gradients are for atoms at rest. Vzz is the tensor's principal value of largest size. A coupling is the size of eQVzz/h, for the isotope's tabulated quadrupole moment Q (Stone, IAEA, INDC(NDS)-0833, 2021). A site's number counts its element's sites in the structure's order.", "Spin–orbit coupling is left out, which can move the gradients at and beside Pb. In our tests it moved some heavy elements' by next to nothing, and Bi's in Bi₂Se₃ by over half.", "We haven't compared a gradient at Pb with measurement, so the known error doesn't cover it.", "Our tests had no ²H, and no ¹⁴N in a molecule. Where water or a CH₃, NH₃ or NH₄ group turns, a measured coupling is an average, and can be far smaller.", "The remaining notes are on the crystal's structure and ground state.", "The gap in r²SCAN+rVV10 is typically 20 to 30% too narrow, by our tests."], "caution": "Some of these results are doubtful; see the notes after them.", "structure": {"cell": {"a": 8.482, "b": 14.982, "c": 5.764}, "sites": [["Pb", "4a", 0.1961, 0.0788, 0], ["C", "4a", 0.0163, 0.2842, 0.0994], ["C", "4a", 0.0476, 0.7454, 0.3719], ["C", "4a", 0.098, 0.824, 0.0791], ["O", "4a", 0.0414, 0.6458, 0.6836], ["O", "4a", 0.0763, 0.4605, 0.5234], ["O", "4a", 0.1198, 0.2351, 0.1909], ["N", "4a", 0.0047, 0.8213, 0.263], ["N", "4a", 0.1609, 0.7014, 0.2633], ["N", "4a", 0.1924, 0.7527, 0.0785], ["H", "4a", 0.0438, 0.4177, 0.4036], ["H", "4a", -0.0213, 0.489, 0.5698], ["H", "4a", 0.1, 0.8744, 0.945], ["H", "4a", 0.2241, 0.2374, 0.4539], ["Br", "4a", 0.1771, -0.0114, 0.5446]], "relaxed_in": "r²SCAN+rVV10", "starting_structure": "a measured one from the Crystallography Open Database"}, "values": {"sites": {"Pb": {"Vzz_1e21_V_per_m2": -6.99, "asymmetry": 0.72}, "C1": {"Vzz_1e21_V_per_m2": 3.36, "asymmetry": 0.15}, "C2": {"Vzz_1e21_V_per_m2": -1.69, "asymmetry": 0.49}, "C3": {"Vzz_1e21_V_per_m2": -2.48, "asymmetry": 0.46}, "O1": {"Vzz_1e21_V_per_m2": -11.5, "asymmetry": 0.67, "isotope": "17O", "quadrupole_coupling_size_MHz": 7.11, "highest_NQR_line_MHz": 1.99}, "O2": {"Vzz_1e21_V_per_m2": -13.9, "asymmetry": 0.79, "isotope": "17O", "quadrupole_coupling_size_MHz": 8.58, "highest_NQR_line_MHz": 2.35}, "O3": {"Vzz_1e21_V_per_m2": -11.7, "asymmetry": 0.7, "isotope": "17O", "quadrupole_coupling_size_MHz": 7.23, "highest_NQR_line_MHz": 2.01}, "N1": {"Vzz_1e21_V_per_m2": -6.82, "asymmetry": 0.17, "isotope": "14N", "quadrupole_coupling_size_MHz": 3.37, "highest_NQR_line_MHz": 2.67}, "N2": {"Vzz_1e21_V_per_m2": -7.67, "asymmetry": 0.92, "isotope": "14N", "quadrupole_coupling_size_MHz": 3.79, "highest_NQR_line_MHz": 3.71}, "N3": {"Vzz_1e21_V_per_m2": 5.74, "asymmetry": 0.61, "isotope": "14N", "quadrupole_coupling_size_MHz": 2.84, "highest_NQR_line_MHz": 2.56}, "H1": {"Vzz_1e21_V_per_m2": 3.34, "asymmetry": 0.13, "isotope": "2H", "quadrupole_coupling_size_MHz": 0.231, "highest_NQR_line_MHz": 0.181}, "H2": {"Vzz_1e21_V_per_m2": 4.09, "asymmetry": 0.11, "isotope": "2H", "quadrupole_coupling_size_MHz": 0.282, "highest_NQR_line_MHz": 0.22}, "H3": {"Vzz_1e21_V_per_m2": 2.8, "asymmetry": 0.07, "isotope": "2H", "quadrupole_coupling_size_MHz": 0.193, "highest_NQR_line_MHz": 0.148}, "H4": {"Vzz_1e21_V_per_m2": 2.6, "asymmetry": 0.15, "isotope": "2H", "quadrupole_coupling_size_MHz": 0.18, "highest_NQR_line_MHz": 0.142}, "Br": {"Vzz_1e21_V_per_m2": 8.64, "asymmetry": 0.82, "Vzz_axis": "at 76° to the line to its nearest atom, an H", "isotope": "79Br", "quadrupole_coupling_size_MHz": 64.5, "highest_NQR_line_MHz": 35.7}}}, "ground_state": {"method": "r²SCAN+rVV10", "program": "dft", "energy_above_hull_meV_per_atom": 138, "magnetic_order": "none"}, "notes_on_the_results": {"notes": ["By Löwdin's projections, Br's p orbital along the axis of Vzz holds 1.76 electrons, and the two across it 1.88 each on average. These counts move charge from anions to cations, so they compare only between sites with like neighbours, and to about 0.03 electron. In our tests an imbalance of under 0.2 electron followed the gradient poorly.", "Where the asymmetry is near 1, Vzz's sign and axis say little."]}, "run_times": {"this_property": ["r²SCAN+rVV10 single point with electric field gradients (60 atoms, 60 k-points): 38 s on 16 vCPUs (AMD EPYC).", "r²SCAN+rVV10 single point (60 atoms, 60 k-points): 61 s on 16 vCPUs (AMD EPYC).", "Together these used 26 vCPU-minutes."]}}